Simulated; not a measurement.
{"formula": "Tl2HgHfCl6", "space_group": "R3", "property": "orbital make-up of the electronic states", "method": {"name": "r²SCAN+rVV10, with Löwdin's projections of the states", "program": "our DFT code", "known_error": "In our tests on 61 crystals, our DFT code and VASP agreed within 0.05 eV on a centre and 1 point on a share nine times in ten, but another choice of orbitals often changes a share by 10 to 60% of itself, and typically moves a centre by 0.1 eV, or by 0.3 for an early metal's d and 0.7 for a metal's p."}, "notes": ["Our DFT code projects the states on free atoms' orbitals, made orthogonal by Löwdin's method, and our own script averages over energy, so counts and shares are approximate.", "A shell's centre is the mean energy of the middle 80% of its filled states, over all its element's atoms, and its marks are the means around their 10% and 90% points. Its count includes its share of the bonds, so a formally empty shell has one too.", "Energies are from the valence-band top, and states are counted down to −17 eV. A shell may have gaps between its marks, so its centre is a mean and needn't be a level. Weight in a distant band can pull a mark far out, and the centre too.", "The shares of the highest filled and the lowest empty state are means over any states that are degenerate with them. Those within 0.3 eV can differ, since a flatter band nearby can outweigh that state.", "These states are calculated without spin–orbit coupling, which would split Hf 5d, Hg 5d and Tl 6p.", "The remaining notes are on the crystal's structure and ground state.", "The gap of a halide in r²SCAN+rVV10 is typically 25 to 35% too narrow, by our tests.", "With spin–orbit coupling a gap in r²SCAN+rVV10 is usually too narrow, so it needn't be nearer the real one than the gap without."], "caution": "Some of these results are doubtful; see the notes after them.", "values": {"filled_shells": {"Tl 6s": {"electrons_per_atom": 2.0, "centre_eV": -3.02, "lower_mark_eV": -4.7, "upper_mark_eV": -0.4}, "Tl 6p": {"electrons_per_atom": 0.8, "centre_eV": null, "lower_mark_eV": null, "upper_mark_eV": -0.8}, "Hg 5d": {"electrons_per_atom": 10.0, "centre_eV": -3.91, "lower_mark_eV": -4.0, "upper_mark_eV": -3.8}, "Hf 5d": {"electrons_per_atom": 2.4, "centre_eV": null, "lower_mark_eV": null, "upper_mark_eV": -2.0}, "Cl 3p": {"electrons_per_atom": 5.4, "centre_eV": -2.01, "lower_mark_eV": -3.7, "upper_mark_eV": -0.8}}, "shares_within_0.3_eV_of_the_valence_band_top_percent": {"Cl 3p": 24, "Tl 6s": 15, "Tl 6p": 4, "Hf 5d": 1, "the rest": 55}, "shares_within_0.3_eV_of_the_conduction_band_bottom_percent": {"Hf 5d": 58, "Tl 6p": 21, "Cl 3p": 11, "the rest": 9}, "shares_of_the_highest_filled_state_percent": {"Cl 3p": 27, "Tl 6s": 17, "Tl 6p": 2, "Hf 5d": 1, "the rest": 53}, "shares_of_the_lowest_empty_state_percent": {"Hf 5d": 55, "Tl 6p": 25, "Cl 3p": 9, "the rest": 11}}, "structure": {"cell": {"a": 7.042, "c": 22.915}, "sites": [["Tl", "3a", 0, 0, 0], ["Tl", "3a", 0, 0, 0.4559], ["Hg", "3a", 0, 0, 0.151], ["Hf", "3a", 0, 0, 0.6257], ["Cl", "9b", 0.1145, 0.7916, 0.5633], ["Cl", "9b", 0.1276, 0.3435, 0.3541]], "relaxed_in": "r²SCAN+rVV10", "starting_structure": "a calculated one from the Alexandria database"}, "ground_state": {"method": "r²SCAN+rVV10", "program": "our DFT code", "energy_above_hull_meV_per_atom": 104, "magnetic_order": "none"}, "notes_on_the_results": {"notes": ["Part of Tl 6p lies far down, among the s bands, which pull its lower mark down to −14.4 eV, and can pull its centre too, which comes out at −4.51 eV, so neither is given as a value.", "Part of Hf 5d lies far down, among the s bands, which pull its lower mark down to −14.2 eV, and can pull its centre too, which comes out at −4.21 eV, so neither is given as a value.", "The rest of the states lies in shells that aren't named, such as most elements' outer s, or in no orbital, as between the atoms. At the valence-band top it is so large that the named shells are a poor description. Most metals' empty p shells aren't projected on, so their neighbours' counts and shares take in part of that weight.", "The remaining notes are on the crystal's structure and ground state.", "The crystal's relaxation moved far from the starting structure."]}, "run_times": {"this_property": ["Our DFT code, r²SCAN+rVV10 single point with density of states (10 atoms, 5×5×5 k-mesh, 10×10×10 k-mesh for the density of states): 87 s on 16 vCPUs (Intel Xeon)."]}}